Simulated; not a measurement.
{"formula": "Y7Ni2Se2", "space_group": "Imm2", "property": "relaxed structure and formation energy", "method": {"name": "r²SCAN", "program": "dft", "known_error": "On alloys and other crystals with few anions or none in our tests, it missed measured formation enthalpies by 0.05 eV per atom and volumes by 1.5% on average. Its competing phases and elements may have used one too. Put on one zero, their energies agreed within 0.13 meV per atom in nine of ten, but about one magnetic run in fifty ended in another state."}, "notes": ["A learned potential took the relaxation's first steps, and DFT finished it. No distortion of lower symmetry was looked for, except any that an order of spins or orbitals brings, so the crystal may be unstable against one.", "The hull is built from a list of measured and predicted phases of these elements, in the same method. Most of those were relaxed by a learned potential and then loosely by DFT, which in a few left the potential's cell as it was.", "In our tests the cohesive energies of 22 transition metals missed by 0.4 eV per atom on average, and a compound carries its elements' errors in proportion.", "The states at the Fermi level are averaged over about 0.1 eV.", "A label such as Y1 counts that element's sites, in the structure's order.", "The formation energy is relative to hcp Y (ferromagnetic in r²SCAN, unlike the real metal; the moments lower that metal by about 40 meV per Y atom), ferromagnetic fcc Ni and trigonal Se.", "Our list of phases has no other structure of this formula, so none was compared."], "caution": "Some of these results are doubtful; see the notes after them.", "values": {"formation_energy_eV_per_atom": -0.875, "energy_above_hull_meV_per_atom": 29, "cohesive_energy_eV_per_atom": 4.8, "band_gap_eV": 0.0, "states_at_fermi_level_per_eV_per_atom": 0.65, "unenhanced_sommerfeld_coefficient_mJ_per_K2_per_mol_of_atoms": 1.54, "density_g_per_cm3": 5.48, "volume_Å3_per_atom": 24.75, "magnetic_order": "ferromagnetic", "kind_of_order_is_decided_in_this_method": false, "net_moment_μB_per_formula_unit": 1.24, "dimensions_of_bonding": 3, "is_polar": true, "nearest_neighbours_Å": {"Y–Ni": 2.77, "Y–Se": 2.99}, "neighbours": {"Y1": "3 Se (2 at 3.04 and 1 at 3.27 Å), 10 Y (4 at 3.56, 4 at 3.65 and 2 at 3.80 Å) and 2 Ni at 3.75 Å", "Y2": "2 Ni at 2.80 Å, 3 Se (1 at 3.00 and 2 at 3.04 Å) and 3 Y (1 at 3.45 and 2 at 3.53 Å)", "Y3": "3 Ni (2 at 2.77 and 1 at 3.08 Å), 1 Se at 3.15 Å and 8 Y at 3.39 to 3.56 Å", "Y4": "3 Ni (2 at 2.87 and 1 at 3.73 Å), 2 Se at 2.99 Å and 5 Y (1 at 3.39, 2 at 3.56 and 2 at 3.65 Å)", "Ni": "9 Y (7 at 2.77 to 3.08 and 2 at 3.73 to 3.75 Å)", "Se1": "7 Y (4 at 2.99, 2 at 3.00 and 1 at 3.27 Å)", "Se2": "8 Y (6 at 3.04 and 2 at 3.15 Å)"}, "shortest_distances_of_other_pairs_Å": {"Ni–Ni": 3.8}, "lowest_mixture_of_other_formulas": [{"formula": "Y3Ni", "space_group": "Pnma", "share_of_atoms": 0.545, "formation_energy_eV_per_atom": -0.206, "structure_is_from": "the Materials Project"}, {"formula": "Y6NiSe5", "space_group": "C2/m", "share_of_atoms": 0.436, "formation_energy_eV_per_atom": -1.799, "structure_is_from": "Alexandria"}, {"formula": "YNi", "space_group": "Pnma", "share_of_atoms": 0.018, "formation_energy_eV_per_atom": -0.374, "structure_is_from": "the Materials Project"}], "energy_above_that_mixture_meV_per_atom": 29}, "structure": {"cell": {"a": 3.803, "b": 15.174, "c": 9.437}, "sites": [["Y", "2a", 0, 0, 0], ["Y", "4d", 0, 0.1231, 0.4051], ["Y", "4d", 0, 0.313, 0.6065], ["Y", "4d", 0, 0.3622, 0.2558], ["Ni", "4d", 0, 0.2412, 0.9117], ["Se", "2a", 0, 0, 0.6533], ["Se", "2b", 0, 0.5, 0.7508]], "relaxed_in": "r²SCAN", "before_relaxation": {"source": "a calculated one from the Open Quantum Materials Database", "space_group": "Imm2", "cell": {"a": 3.816, "b": 15.192, "c": 9.371}, "sites": [["Y", "2a", 0, 0, 0], ["Y", "4d", 0, 0.1229, 0.4073], ["Y", "4d", 0, 0.3147, 0.6119], ["Y", "4d", 0, 0.3618, 0.2559], ["Ni", "4d", 0, 0.2397, 0.9156], ["Se", "2a", 0, 0, 0.6572], ["Se", "2b", 0, 0.5, 0.7521]]}}, "notes_on_the_results": {"notes": ["Through its 1 to 3 Se, each Y shares a face with 0 to 1 Y, edges with 0 to 2 Y, and corners with 7 to 16 Y (Y–Se–Y 70 to 142°). That count leaves out Ni.", "The relaxed crystal is itself among the listed phases, one from OQMD.", "The magnetic order is undecided, since the lowest states are too close to rank with confidence. DFT often gives a metal weak moments that the real one lacks, so this one's may not be real."]}, "run_times": {"relaxation_and_ground_state": ["The learned potential PET-OMat, first guess at the structure, which DFT may not use (11 atoms): 9 s on 4 vCPUs (AMD EPYC).", "r²SCAN single point, 3 runs (11 atoms): from 24 s (216 k-points, light settings) to 47 s (40 k-points, spin-polarised) on 4 vCPUs (AMD EPYC), summing to 1.9 min.", "r²SCAN single point, 9 runs (11 atoms, spin-polarised): from 23 s to 80 s (both of those: 216 k-points, light settings) on 16 vCPUs (AMD EPYC), summing to 6.6 min.", "r²SCAN relaxation, 2 runs (11 atoms): 19 s (144 k-points, 5 steps) and 76 s (160 k-points, spin-polarised, 6 steps) on 16 vCPUs (AMD EPYC).", "r²SCAN single point with band energies (11 atoms, 320 k-points, bands at 160 k-points, spin-polarised): 1.7 min on 16 vCPUs (AMD EPYC).", "Together these used 2.8 vCPU-hours."]}}